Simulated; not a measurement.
{"series": "Core levels after adsorption of pyridine on fluorinated SiO₂", "what_changes": "its form and face", "about": "These values are gathered from the members' own records, and the series may have further members that aren't given here. A pair of members is compared in the methods that have both. The methods disagree on it if two put it in opposite orders, each by more than any stated margin, and it's otherwise too close to tell if one is within that margin. Signs are counted likewise. A percentage is null where the mean size is within the margin. Agreement between methods doesn't show that they're right.", "quantities": [{"quantity": "N 1s binding energy from the clean face's vacuum level, in eV", "methods_and_checks": ["Plane-wave PAW DFT in VASP 6.6.1, as the difference of total energies with and without a core hole, corrected on a surface for the hole's periodic images. Each functional takes the same structure, which r²SCAN+rVV10 in our DFT code relaxed, mostly from a learned potential's proposal. Each element's binding energies are tied to one measured line, so the functionals' agreement on their size shows little, and it's their changes between members that test them. The runs have a frozen core, and on our test molecules r²SCAN's 2p shifts of Al, Si, P and S were on average 6 to 7% larger than all-electron PySCF's, by up to 0.6 eV, and some metals' were off by as large a share or more. A small shift whose initial- and final-state parts nearly cancel can be off by a larger one. A member with unlike atoms of an element gives the sort that its note names. Unless the quantity names an element, that atom can be of another element from one member to the next, as the one that binds comes first. Outside metals each face has its own zero, its vacuum level, so a change of binding energy between faces includes that of their potentials, and spectra wouldn't show it as it stands. Members can differ in their site and coverage, and their own records have the known errors."], "members": [{"member": "α-cristobalite SiO₂(101) with 4.9 F per nm²", "note": "1s of N in pyridine, bonded to 2 C, and to Si of the surface; its sort is unchecked against measurements", "r²SCAN": 406.33, "HSE06": 406.39, "PBEsol": 406.39}, {"member": "amorphous SiO₂ with 4.1 F per nm²", "note": "1s of N in pyridine, bonded to 2 C, and to Si of the surface; its sort is unchecked against measurements", "r²SCAN": 406.2, "HSE06": 406.27, "PBEsol": 406.27}], "agreement": {"margin": 0.1, "all methods": {"on_each_member's_sign": {"agree": 2, "disagree": 0}, "on_each_pair's_order": {"agree": 1, "disagree": 0}}, "HSE06 against r²SCAN": {"on_each_member's_sign": {"agree": 2, "disagree": 0}, "on_each_pair's_order": {"agree": 1, "disagree": 0}, "mean_difference": 0.065, "mean_absolute_difference_as_percent_of_the_mean_size": 0.0, "mean_absolute_difference_in_changes_between_members_as_percent_of_their_mean_size": 7.7}, "PBEsol against r²SCAN": {"on_each_member's_sign": {"agree": 2, "disagree": 0}, "on_each_pair's_order": {"agree": 1, "disagree": 0}, "mean_difference": 0.065, "mean_absolute_difference_as_percent_of_the_mean_size": 0.0, "mean_absolute_difference_in_changes_between_members_as_percent_of_their_mean_size": 7.7}}}, {"quantity": "shift from free pyridine's N bonded to 2 C, in eV", "methods_and_checks": ["Plane-wave PAW DFT in VASP 6.6.1, as the difference of total energies with and without a core hole, corrected on a surface for the hole's periodic images. Each functional takes the same structure, which r²SCAN+rVV10 in our DFT code relaxed, mostly from a learned potential's proposal. Each element's binding energies are tied to one measured line, so the functionals' agreement on their size shows little, and it's their changes between members that test them. The runs have a frozen core, and on our test molecules r²SCAN's 2p shifts of Al, Si, P and S were on average 6 to 7% larger than all-electron PySCF's, by up to 0.6 eV, and some metals' were off by as large a share or more. A small shift whose initial- and final-state parts nearly cancel can be off by a larger one. A member with unlike atoms of an element gives the sort that its note names. Unless the quantity names an element, that atom can be of another element from one member to the next, as the one that binds comes first. Outside metals each face has its own zero, its vacuum level, so a change of binding energy between faces includes that of their potentials, and spectra wouldn't show it as it stands. Members can differ in their site and coverage, and their own records have the known errors."], "members": [{"member": "α-cristobalite SiO₂(101) with 4.9 F per nm²", "note": "1s of N in pyridine, bonded to 2 C, and to Si of the surface; counted from free pyridine's N bonded to 2 C; its sort is unchecked against measurements", "r²SCAN": 1.75, "HSE06": 1.78, "PBEsol": 1.71}, {"member": "amorphous SiO₂ with 4.1 F per nm²", "note": "1s of N in pyridine, bonded to 2 C, and to Si of the surface; counted from free pyridine's N bonded to 2 C; its sort is unchecked against measurements", "r²SCAN": 1.62, "HSE06": 1.65, "PBEsol": 1.59}], "agreement": {"margin": 0.1, "all methods": {"on_each_member's_sign": {"agree": 2, "disagree": 0}, "on_each_pair's_order": {"agree": 1, "disagree": 0}}, "HSE06 against r²SCAN": {"on_each_member's_sign": {"agree": 2, "disagree": 0}, "on_each_pair's_order": {"agree": 1, "disagree": 0}, "mean_difference": 0.03, "mean_absolute_difference_as_percent_of_the_mean_size": 1.8, "mean_absolute_difference_in_changes_between_members_as_percent_of_their_mean_size": 0.0}, "PBEsol against r²SCAN": {"on_each_member's_sign": {"agree": 2, "disagree": 0}, "on_each_pair's_order": {"agree": 1, "disagree": 0}, "mean_difference": -0.035, "mean_absolute_difference_as_percent_of_the_mean_size": 2.1, "mean_absolute_difference_in_changes_between_members_as_percent_of_their_mean_size": 7.7}}}, {"quantity": "C 1s binding energy from the clean face's vacuum level, in eV", "methods_and_checks": ["Plane-wave PAW DFT in VASP 6.6.1, as the difference of total energies with and without a core hole, corrected on a surface for the hole's periodic images. Each functional takes the same structure, which r²SCAN+rVV10 in our DFT code relaxed, mostly from a learned potential's proposal. Each element's binding energies are tied to one measured line, so the functionals' agreement on their size shows little, and it's their changes between members that test them. The runs have a frozen core, and on our test molecules r²SCAN's 2p shifts of Al, Si, P and S were on average 6 to 7% larger than all-electron PySCF's, by up to 0.6 eV, and some metals' were off by as large a share or more. A small shift whose initial- and final-state parts nearly cancel can be off by a larger one. A member with unlike atoms of an element gives the sort that its note names. Unless the quantity names an element, that atom can be of another element from one member to the next, as the one that binds comes first. Outside metals each face has its own zero, its vacuum level, so a change of binding energy between faces includes that of their potentials, and spectra wouldn't show it as it stands. Members can differ in their site and coverage, and their own records have the known errors."], "members": [{"member": "α-cristobalite SiO₂(101) with 4.9 F per nm²", "note": "1s of C in pyridine, bonded to H, N and C; its sort is unchecked against measurements", "r²SCAN": 292.41, "HSE06": 292.49, "PBEsol": 292.4}, {"member": "amorphous SiO₂ with 4.1 F per nm²", "note": "1s of C in pyridine, bonded to H, N and C; its sort is unchecked against measurements", "r²SCAN": 292.22, "HSE06": 292.31, "PBEsol": 292.21}], "agreement": {"margin": 0.1, "all methods": {"on_each_member's_sign": {"agree": 2, "disagree": 0}, "on_each_pair's_order": {"agree": 1, "disagree": 0}}, "HSE06 against r²SCAN": {"on_each_member's_sign": {"agree": 2, "disagree": 0}, "on_each_pair's_order": {"agree": 1, "disagree": 0}, "mean_difference": 0.085, "mean_absolute_difference_as_percent_of_the_mean_size": 0.0, "mean_absolute_difference_in_changes_between_members_as_percent_of_their_mean_size": 5.3}, "PBEsol against r²SCAN": {"on_each_member's_sign": {"agree": 2, "disagree": 0}, "on_each_pair's_order": {"agree": 1, "disagree": 0}, "mean_difference": -0.01, "mean_absolute_difference_as_percent_of_the_mean_size": 0.0, "mean_absolute_difference_in_changes_between_members_as_percent_of_their_mean_size": 0.0}}}, {"quantity": "shift from free pyridine's C bonded to H, N and C, in eV", "methods_and_checks": ["Plane-wave PAW DFT in VASP 6.6.1, as the difference of total energies with and without a core hole, corrected on a surface for the hole's periodic images. Each functional takes the same structure, which r²SCAN+rVV10 in our DFT code relaxed, mostly from a learned potential's proposal. Each element's binding energies are tied to one measured line, so the functionals' agreement on their size shows little, and it's their changes between members that test them. The runs have a frozen core, and on our test molecules r²SCAN's 2p shifts of Al, Si, P and S were on average 6 to 7% larger than all-electron PySCF's, by up to 0.6 eV, and some metals' were off by as large a share or more. A small shift whose initial- and final-state parts nearly cancel can be off by a larger one. A member with unlike atoms of an element gives the sort that its note names. Unless the quantity names an element, that atom can be of another element from one member to the next, as the one that binds comes first. Outside metals each face has its own zero, its vacuum level, so a change of binding energy between faces includes that of their potentials, and spectra wouldn't show it as it stands. Members can differ in their site and coverage, and their own records have the known errors."], "members": [{"member": "α-cristobalite SiO₂(101) with 4.9 F per nm²", "note": "1s of C in pyridine, bonded to H, N and C; counted from free pyridine's C bonded to H, N and C; its sort is unchecked against measurements", "r²SCAN": 1.07, "HSE06": 1.09, "PBEsol": 1.01}, {"member": "amorphous SiO₂ with 4.1 F per nm²", "note": "1s of C in pyridine, bonded to H, N and C; counted from free pyridine's C bonded to H, N and C; its sort is unchecked against measurements", "r²SCAN": 0.88, "HSE06": 0.92, "PBEsol": 0.81}], "agreement": {"margin": 0.1, "all methods": {"on_each_member's_sign": {"agree": 2, "disagree": 0}, "on_each_pair's_order": {"agree": 1, "disagree": 0}}, "HSE06 against r²SCAN": {"on_each_member's_sign": {"agree": 2, "disagree": 0}, "on_each_pair's_order": {"agree": 1, "disagree": 0}, "mean_difference": 0.03, "mean_absolute_difference_as_percent_of_the_mean_size": 3.1, "mean_absolute_difference_in_changes_between_members_as_percent_of_their_mean_size": 10.5}, "PBEsol against r²SCAN": {"on_each_member's_sign": {"agree": 2, "disagree": 0}, "on_each_pair's_order": {"agree": 1, "disagree": 0}, "mean_difference": -0.065, "mean_absolute_difference_as_percent_of_the_mean_size": 6.7, "mean_absolute_difference_in_changes_between_members_as_percent_of_their_mean_size": 5.3}}}, {"quantity": "shift from free pyridine's C bonded to H and 2 C, in eV", "methods_and_checks": ["Plane-wave PAW DFT in VASP 6.6.1, as the difference of total energies with and without a core hole, corrected on a surface for the hole's periodic images. Each functional takes the same structure, which r²SCAN+rVV10 in our DFT code relaxed, mostly from a learned potential's proposal. Each element's binding energies are tied to one measured line, so the functionals' agreement on their size shows little, and it's their changes between members that test them. The runs have a frozen core, and on our test molecules r²SCAN's 2p shifts of Al, Si, P and S were on average 6 to 7% larger than all-electron PySCF's, by up to 0.6 eV, and some metals' were off by as large a share or more. A small shift whose initial- and final-state parts nearly cancel can be off by a larger one. A member with unlike atoms of an element gives the sort that its note names. Unless the quantity names an element, that atom can be of another element from one member to the next, as the one that binds comes first. Outside metals each face has its own zero, its vacuum level, so a change of binding energy between faces includes that of their potentials, and spectra wouldn't show it as it stands. Members can differ in their site and coverage, and their own records have the known errors."], "members": [{"member": "α-cristobalite SiO₂(101) with 4.9 F per nm²", "note": "1s of C in pyridine, bonded to H and 2 C; counted from free pyridine's C bonded to H and 2 C (the one at 290.70 eV in r²SCAN, 1.39 and 1.39 Å from its heavy neighbours); its sort is unchecked against measurements. Of its like atoms that share a line, only the one with the hole gives the shift. They differ in the gas, so a step to another member can include a change of atom.", "r²SCAN": 0.99, "HSE06": 1.0, "PBEsol": 0.93}, {"member": "amorphous SiO₂ with 4.1 F per nm²", "note": "1s of C in pyridine, bonded to H and 2 C; counted from free pyridine's C bonded to H and 2 C (the one at 290.70 eV in r²SCAN, 1.39 and 1.39 Å from its heavy neighbours); its sort is unchecked against measurements. Of its like atoms that share a line, only the one with the hole gives the shift. They differ in the gas, so a step to another member can include a change of atom.", "r²SCAN": 0.93, "HSE06": 0.95, "PBEsol": 0.87}], "agreement": {"margin": 0.1, "all methods": {"on_each_member's_sign": {"agree": 2, "disagree": 0}, "on_each_pair's_order": {"agree": 0, "disagree": 0, "too_close_to_tell": 1}}, "HSE06 against r²SCAN": {"on_each_member's_sign": {"agree": 2, "disagree": 0}, "on_each_pair's_order": {"agree": 0, "disagree": 0, "too_close_to_tell": 1}, "mean_difference": 0.015, "mean_absolute_difference_as_percent_of_the_mean_size": 1.6, "mean_absolute_difference_in_changes_between_members_as_percent_of_their_mean_size": null}, "PBEsol against r²SCAN": {"on_each_member's_sign": {"agree": 2, "disagree": 0}, "on_each_pair's_order": {"agree": 0, "disagree": 0, "too_close_to_tell": 1}, "mean_difference": -0.06, "mean_absolute_difference_as_percent_of_the_mean_size": 6.2, "mean_absolute_difference_in_changes_between_members_as_percent_of_their_mean_size": null}}}, {"quantity": "shift from the substrate's own line, of a surface atom that the species has changed, in eV", "methods_and_checks": ["Plane-wave PAW DFT in VASP 6.6.1, as the difference of total energies with and without a core hole, corrected on a surface for the hole's periodic images. Each functional takes the same structure, which r²SCAN+rVV10 in our DFT code relaxed, mostly from a learned potential's proposal. Each element's binding energies are tied to one measured line, so the functionals' agreement on their size shows little, and it's their changes between members that test them. The runs have a frozen core, and on our test molecules r²SCAN's 2p shifts of Al, Si, P and S were on average 6 to 7% larger than all-electron PySCF's, by up to 0.6 eV, and some metals' were off by as large a share or more. A small shift whose initial- and final-state parts nearly cancel can be off by a larger one. A member with unlike atoms of an element gives the sort that its note names. Unless the quantity names an element, that atom can be of another element from one member to the next, as the one that binds comes first. Outside metals each face has its own zero, its vacuum level, so a change of binding energy between faces includes that of their potentials, and spectra wouldn't show it as it stands. Members can differ in their site and coverage, and their own records have the known errors."], "members": [{"member": "α-cristobalite SiO₂(101) with 4.9 F per nm²", "note": "2p3/2 of surface Si bonded to F and 3 O, and to N of the species; its sort is unchecked against measurements", "r²SCAN": -0.1, "HSE06": -0.09, "PBEsol": -0.13}, {"member": "amorphous SiO₂ with 4.1 F per nm²", "note": "2p3/2 of surface Si bonded to F and 3 O, and to N of the species; its sort is unchecked against measurements", "r²SCAN": -0.04, "HSE06": -0.02, "PBEsol": -0.08}], "agreement": {"margin": 0.1, "all methods": {"on_each_member's_sign": {"agree": 0, "disagree": 0, "too_close_to_tell": 2}, "on_each_pair's_order": {"agree": 0, "disagree": 0, "too_close_to_tell": 1}}, "HSE06 against r²SCAN": {"on_each_member's_sign": {"agree": 0, "disagree": 0, "too_close_to_tell": 2}, "on_each_pair's_order": {"agree": 0, "disagree": 0, "too_close_to_tell": 1}, "mean_difference": 0.015, "mean_absolute_difference_as_percent_of_the_mean_size": null, "mean_absolute_difference_in_changes_between_members_as_percent_of_their_mean_size": null}, "PBEsol against r²SCAN": {"on_each_member's_sign": {"agree": 0, "disagree": 0, "too_close_to_tell": 2}, "on_each_pair's_order": {"agree": 0, "disagree": 0, "too_close_to_tell": 1}, "mean_difference": -0.035, "mean_absolute_difference_as_percent_of_the_mean_size": null, "mean_absolute_difference_in_changes_between_members_as_percent_of_their_mean_size": null}}}]}